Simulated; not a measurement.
{"formula": "SrMgRhSn2", "space_group": "P4/nmm", "property": "optical response and colour of a metal", "method": {"name": "r²SCAN", "program": "dft", "known_error": "In our tests on 21 metals, its reflectance near 633 nm missed the measured one by 4 percentage points in the median, but by 19 to 28 in copper, TiN and AuAl₂, and in an earlier test by 38 in VN."}, "notes": ["The spectrum is that of independent particles, without local fields or spin–orbit coupling. The free electrons' damping isn't calculated, but taken as 0.1 eV. The transitions between bands are smeared by 0.1 eV, and their lifetimes, which would smooth peaks and dips, are left out.", "A reflectance is a flat surface's at normal incidence, and the colour is that of its mirror reflection in daylight. They and ε are means over polarisations. The film is free-standing and has that mean ε, and the sunlight is AM1.5G. The sphere is far smaller than the wavelength, and a value for a range is a mean over photon energy. The dip is the lowest clear local minimum from 390 to 750 nm, and its place is only rough.", "The lowest plasmon is taken as the first energy at which ε₁ rises through zero with an ε₂ under 2, or under 5 if that zero is sharp. The strongest peak of energy loss can lie far higher. Over 8 eV ε₁ often grazes zero, so the plasmon can be many eV wide, and another zero could have counted. Its energy hasn't been tested against measurement."], "structure": {"origin_choice": 2, "cell": {"a": 4.669, "c": 11.409}, "sites": [["Sr", "2c", 0.25, 0.25, 0.2653], ["Mg", "2a", 0.75, 0.25, 0], ["Rh", "2c", 0.25, 0.25, 0.6114], ["Sn", "2b", 0.75, 0.25, 0.5], ["Sn", "2c", 0.25, 0.25, 0.8408]], "relaxed_in": "r²SCAN", "starting_structure": "a calculated one from the Open Quantum Materials Database"}, "values": {"unscreened_plasma_energy_of_free_electrons_eV": 4.32, "least_unscreened_plasma_energy_over_polarisations_eV": 3.4, "polarisation_of_plasmon_and_onset": "across c", "lowest_plasmon_eV": 11.83, "interband_onset_eV": null, "reflectance_percent": {"450 nm": 46, "550 nm": 54, "633 nm": 48, "650 nm": 48}, "permittivity_at_633_nm": {"ε1": -0.16, "ε2": 13}, "dip_in_reflectance": {"wavelength_nm": 400, "reflectance_percent": 35}, "interband_ε2": {"0.5 eV": 35, "0.75 eV": 29, "1 eV": 23, "1.25 eV": 19, "1.5 eV": 16, "2 eV": 13, "3 eV": 7.3, "5 eV": 4.8}, "plasmonic_quality_−ε1/ε2_at_633_nm": 0.01, "colour_CIELAB": {"L*": 77, "a*": -7, "b*": 6, "C*": 9}, "sunlight_absorbed_by_an_opaque_piece_percent": 44, "daylight_through_a_10_nm_film_percent": 30, "width_of_hyperbolic_range_eV": 0.0, "absorption_of_a_small_sphere_in_water_um2_per_um3": {"400 to 700 nm": 23, "700 to 1350 nm": 8.3}, "mean_interband_ε2_from_800_to_2500_nm": 23}, "ground_state": {"method": "r²SCAN", "program": "dft", "energy_above_hull_meV_per_atom": 33, "magnetic_order": "none"}, "notes_on_the_results": {"notes": ["The free electrons' plasma energy is 4.32 eV (4.7 across c and 3.4 along c). The plasmon is given for light polarised across c, where the crystal conducts best. That polarisation's ε₁ first rises through zero at 1.37 eV, but with an ε₂ of 12 that is too damped to count as a plasmon. The lowest zero that is sharp, or has little loss, is the plasmon at 11.83 eV.", "Up to 8 eV, the mean ε₂ of the transitions between bands has local peaks of 11 at 3.5 eV and 6.2 at 5.6 eV. For light polarised across c, the ε₂ of the transitions between bands is already over 1 at 0.3 eV, the lowest energy that is looked at, so no onset is given. A clear window, in which it stays under 1 just above the plasmon, is looked for only where the plasmon lies under 5 eV.", "At 633 nm, by axis, ε is 3.6 + 12i across c and −7.6 + 16i along c. Depending on the polarisation, it reflects 41% across c and 61% along c, a contrast of 20 points.", "Between 0.5 and 5 eV, a small sphere of it in water absorbs with its most prominent peak at 2.88 eV, where its cross-section for each volume is 38 μm² per μm³ and ε is −3.0 + 5.7i for the polarisation that absorbs most. By 5 eV that cross-section has risen further, to 95. The sphere's plasmon needs ε₁ near −3.5 and a small ε₂.", "From 1.37 eV to 2.25 eV, ε₁ is negative for one polarisation and positive for another, and that is the widest of several such stretches. But to count as hyperbolic it has to be larger in size than ε₂ in both, and no such range is 0.05 eV wide. Within that stretch it comes nearest at 2.04 eV, where ε is 4.6 + 14i across c and −7.0 + 15i along c."]}, "run_times": {"this_property": ["r²SCAN single point with independent-particle optics (10 atoms, 256 k-points, 128-point k-mesh for the optics, 158 bands, k·p interpolation between the k-points): 2.1 min on 4 vCPUs (AMD EPYC)."]}}